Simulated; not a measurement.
{"formula": "Mg3ZnO4", "space_group": "Pm-3m", "property": "dielectric response", "method": {"name": "r²SCAN perturbation theory, at 0 K", "program": "dft", "known_error": "In our tests against measurements, in r²SCAN, electronic permittivities of main-group and closed-shell compounds were typically 4% too high (65 crystals), and static ones under 20 were 4% off (85, mostly measured at room temperature)."}, "notes": ["The indices and the reflectance, at normal incidence, hold well below the gap and above the vibrations, and the polarisability is by Clausius and Mossotti's relation.", "Tensors have x along a and y in the plane of a and b, and a Born tensor is that of the atom at its site's listed position, with a row for each direction of the field. An element's sites are numbered in the structure's order.", "The listed frequencies are harmonic, at Γ and transverse, with each degenerate set given once. Stability away from Γ wasn't calculated.", "The remaining notes are on the crystal's structure and ground state.", "The gap in r²SCAN is typically 20 to 30% too narrow, by our tests."], "structure": {"cell": {"a": 4.223}, "sites": [["Mg", "3c", 0, 0.5, 0.5], ["Zn", "1a", 0, 0, 0], ["O", "1b", 0.5, 0.5, 0.5], ["O", "3d", 0.5, 0, 0]], "relaxed_in": "r²SCAN", "starting_structure": "a calculated one from the Materials Project"}, "values": {"static_permittivity": 12.3, "electronic_permittivity": 3.43, "ionic_permittivity": 8.91, "refractive_index": 1.85, "principal_refractive_indices": [1.853, 1.853, 1.853], "birefringence": 0.0, "reflectance_below_the_gap": 0.089, "electronic_polarisability_Å3_per_formula_unit": 8.05, "static_permittivity_tensor": [[12.3, 0, 0], [0, 12.3, 0], [0, 0, 12.3]], "electronic_permittivity_tensor": [[3.43, 0, 0], [0, 3.43, 0], [0, 0, 3.43]], "born_charges_e": [{"site": "Mg", "mean": 2.0, "tensor": [[1.98, 0, 0], [0, 2.01, 0], [0, 0, 2.01]]}, {"site": "Zn", "mean": 2.35}, {"site": "O1", "mean": -1.97}, {"site": "O2", "mean": -2.13, "tensor": [[-2.48, 0, 0], [0, -1.95, 0], [0, 0, -1.95]]}], "infrared_active_frequencies_cm-1": [189, 358, 400, 429, 534], "permittivity_that_each_adds": [1.09, 6.18, 1.48, 0.13, 0.02], "other_optical_frequencies_cm-1": [276, 430], "highest_polar_longitudinal_frequency_cm-1": 675}, "ground_state": {"method": "r²SCAN", "program": "dft", "energy_above_hull_meV_per_atom": 22, "magnetic_order": "none"}, "notes_on_the_results": {"notes": ["Of the 8.91 that the ions add to the mean permittivity, 6.18 comes from the vibration at 358 cm⁻¹ (kinetic energy 55% O and 42% Mg), 1.48 from that at 400 cm⁻¹ (87% Mg and 12% O) and 1.09 from that at 189 cm⁻¹ (62% Zn, 23% Mg and 15% O). The polar vibrations' mean frequency, weighted by what each adds and taken over inverse squares, is 317 cm⁻¹.", "The lowest optical vibration's kinetic energy is 62% Zn, 23% Mg and 15% O, and the highest one's 100% O.", "The structure's symmetry forbids piezoelectricity."]}, "run_times": {"this_property": ["r²SCAN DFPT Γ-point phonons, permittivity and Born charges with their ground state (8 atoms, 128 k-points, further k-points of its own for the field's response): 25 s on 4 vCPUs (Intel Xeon 6975P-C)."]}}